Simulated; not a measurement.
{"formula": "HfTa4Ru5", "space_group": "P4/mmm", "property": "orbital make-up of the electronic states", "method": {"name": "r²SCAN, with Löwdin's projections of the states", "program": "our DFT code", "known_error": "In our tests on 61 crystals, our DFT code and VASP agreed within 0.05 eV on a centre and 1 point on a share nine times in ten, but another choice of orbitals often changes a share by 10 to 60% of itself, and typically moves a centre by 0.1 eV, or by 0.3 for an early metal's d and 0.7 for a metal's p."}, "notes": ["Our DFT code projects the states on free atoms' orbitals, made orthogonal by Löwdin's method, and our own script averages over energy, so counts and shares are approximate.", "A shell's centre is the mean energy of the middle 80% of its filled states, over all its element's atoms, and its marks are the means around their 10% and 90% points. Its count includes its share of the bonds, so a formally empty shell has one too.", "Energies are from the Fermi level, and states are counted down to −12 eV, or −17 for Hf 5d and Ta 5d. A shell may have gaps between its marks, so its centre is a mean and needn't be a level. Weight in a distant band can pull a mark far out, and the centre too.", "Densities of states are of both spins, and are converged to about 5%, except beside narrow peaks and in dips. Those at the Fermi level are averaged over about 0.1 eV, so beside a steep edge they take in its tail.", "The rest of the states lies in shells that aren't named, such as most elements' outer s, or in no orbital, as between the atoms. Most metals' empty p shells aren't projected on, so their neighbours' counts and shares take in part of that weight.", "These states are calculated without spin–orbit coupling, which would split Hf 5d and Ta 5d."], "caution": "The crystal's structure or ground state is in some doubt; see the notes after the results.", "values": {"filled_shells": {"Hf 5d": {"electrons_per_atom": 2.9, "centre_eV": -3.24, "lower_mark_eV": -5.2, "upper_mark_eV": -1.0}, "Ta 5d": {"electrons_per_atom": 3.8, "centre_eV": -3.6, "lower_mark_eV": -5.6, "upper_mark_eV": -0.9}, "Ru 4d": {"electrons_per_atom": 7.3, "centre_eV": -3.45, "lower_mark_eV": -5.3, "upper_mark_eV": -1.6}}, "states_at_the_fermi_level_per_eV_per_atom": 0.68, "mean_states_per_eV_per_atom_in_ranges_from_the_fermi_level": {"−1.5 to 0 eV": 0.4, "−0.3 to 0 eV": 0.69, "0 to 0.3 eV": 0.87, "0 to 1.5 eV": 1.22}, "shares_at_the_fermi_level_percent": {"Ta 5d": 47, "Ru 4d": 36, "Hf 5d": 5, "the rest": 12}, "states_at_the_fermi_level_per_eV_per_atom_of_its_element": {"Hf 5d": 0.36, "Ta 5d": 0.79, "Ru 4d": 0.49}}, "structure": {"cell": {"a": 3.086, "c": 16.758}, "sites": [["Hf", "1a", 0, 0, 0], ["Ta", "2g", 0, 0, 0.2005], ["Ta", "2g", 0, 0, 0.4002], ["Ru", "1d", 0.5, 0.5, 0.5], ["Ru", "2h", 0.5, 0.5, 0.106], ["Ru", "2h", 0.5, 0.5, 0.3003]], "relaxed_in": "r²SCAN", "starting_structure": "a calculated one from the Alexandria database"}, "ground_state": {"method": "r²SCAN", "program": "our DFT code", "energy_above_hull_meV_per_atom": 75, "magnetic_order": "ferrimagnetic"}, "notes_on_the_results": {"notes": ["Within 1.5 eV of the Fermi level the density of states, per eV and atom and averaged over about 0.1 eV, is highest (1.41) at the upper end of that range. Within 1.5 eV of the Fermi level it is lowest (0.23) at −0.80 eV.", "The remaining notes are on the crystal's structure and ground state.", "DFT often gives a metal weak moments that the real one lacks, so this one's may not be real."]}, "run_times": {"this_property": ["Our DFT code, r²SCAN single point with density of states (20 atoms, 432 k-points, 1,323-point k-mesh for the density of states, spin-polarised): 2.6 min on 16 vCPUs (AMD EPYC)."]}}